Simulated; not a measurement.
{"formula": "AgCNO", "space_group": "R-3", "property": "effective masses", "method": {"name": "r²SCAN without spin–orbit coupling or phonons, as the bare bands' conductivity masses, averaged over each edge's carriers at 300 K", "program": "The DFT code and BoltzTraP2 26.3.1", "known_error": "We have no test on bands as narrow as its holes', whose masses depend strongly on the functional, and whose real carriers often hop as small polarons, while in our tests the electrons' masses of 12 semiconductors were 8% off HSE06's."}, "notes": ["A carrier's mass is the harmonic mean over directions.", "The distance to the next band is the least at one k-point, among the states within 0.1 eV of the edge.", "Coordinates of k are in the reciprocal axes of the conventional cell.", "The remaining notes are on the crystal's structure and ground state.", "A real form can lie above another if it is made at high pressure or temperature. DFT can also misrank two forms, as r²SCAN puts rutile above anatase, and hcp Co above bcc.", "r²SCAN puts Cu's and Ag's filled d levels too high, so such a compound's gap is typically 0.6 to 1.1 eV too narrow, and can close."], "caution": "The crystal's structure or ground state is in some doubt; see the notes after the results.", "values": {"electron_mass_mₑ": 1.9, "electron_masses_by_direction_mₑ": {"in the ab plane": 3.1, "along c": 1.1}, "electron_density_of_states_mass_mₑ": 5.7, "effective_density_of_conduction_states_at_300_K_per_cm3": 3.5e+20, "conduction_bottom_at": "near k = (0.17, 0.33, 0.03)", "distance_to_the_next_conduction_band_eV": 0.0, "hole_mass_mₑ": 5.2, "hole_masses_by_direction_mₑ": {"in the ab plane": 11, "along c": 2.5}, "hole_density_of_states_mass_mₑ": 12, "effective_density_of_valence_states_at_300_K_per_cm3": 1e+21, "valence_top_at": "near k = (0.74, −0.23, 0.05)", "distance_to_the_next_valence_band_eV": 0.0}, "structure": {"cell": {"a": 15.58, "c": 5.669}, "sites": [["Ag", "18f", 0.0574, 0.2018, 0.0054], ["C", "18f", 0.0511, 0.8377, 0.267], ["O", "18f", 0.0537, 0.6038, 0.3231], ["N", "18f", 0.0567, 0.8112, 0.4575]], "relaxed_in": "r²SCAN", "starting_structure": "a measured one from the Crystallography Open Database"}, "ground_state": {"method": "r²SCAN", "program": "dft", "energy_above_hull_meV_per_atom": 877, "magnetic_order": "none"}, "notes_on_the_results": {"notes": ["The remaining notes are on the crystal's structure and ground state.", "Another structure of this formula, a measured one (COD 2310529) in space group P2_1/m, lies 646 meV per atom below the crystal."]}, "run_times": {"this_property": ["r²SCAN single point with band energies, 5 runs (24 atoms, 28 k-points): from 11 s (bands at 32 k-points) to 55 s (bands at 320 k-points) on 16 vCPUs, summing to 2.5 min.", "r²SCAN single point with band energies, 2 runs (24 atoms, 28 k-points): 13 s (bands at 2 k-points) and 14 s (bands at 6 k-points) on 4 vCPUs (Intel Xeon).", "BoltzTraP2, band interpolation and Boltzmann transport (24 atoms, 8 bands, 482 irreducible k-points): 15 s on 4 vCPUs (AMD EPYC).", "Together these used 42 vCPU-minutes."]}}